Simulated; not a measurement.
{"formula": "La3Nb8O24", "space_group": "C2/m", "property": "surface energy and work function", "of": {"face": "(2 0 -1)", "termination": "half a plane of La2O2, with 2 O at 0.77 Å beneath it as cut"}, "method": {"name": "r²SCAN on a slab", "program": "dft", "known_error": "In our r²SCAN tests, work functions were 0.2 eV too low on average and up to 0.7 (37 faces of 16 crystals), and five elements' mean surface energies within 21% of measurement; compounds' are untested."}, "notes": ["The surface stress is rough: in our test on one face of a metal, it went from 0.8 to 1.9 N/m with the mesh and the thickness.", "The cut leaves half of one plane on each side, and a face that ends in a whole plane can have very different values.", "The cut breaks 17.2 La–O (2.59 to 2.92 Å) and 8.6 Nb–O (1.91 to 2.02 Å) bonds per nm², for the two new faces together.", "The slab is bare and stoichiometric. A learned potential (PET-OMat) chose its cut and starting positions, from which r²SCAN relaxed it, with its middle held. A reconstruction may have been missed, and no other thickness was tried."], "caution": "Some of these results are doubtful; see the notes after them.", "values": {"surface_energy_J_per_m2": 1.25, "work_function_eV": 3.3, "tensile_surface_stress_averaged_over_directions_N_per_m": -1.6, "outer_atoms_move_out_from_slab_middle_A": {"La": -0.17, "O": 0.33}}, "structure": {"cell": {"a": 15.712, "b": 7.836, "c": 8.886, "beta": 116.19}, "sites": [["La", "2a", 0, 0, 0], ["La", "4i", 0.2478, 0, -0.0004], ["Nb", "8j", 0.0581, 0.2539, 0.7392], ["Nb", "8j", 0.1882, 0.2529, 0.2607], ["O", "4f", 0.25, 0.25, 0.5], ["O", "4h", 0, 0.2662, 0.5], ["O", "4i", 0.0658, 0, 0.7561], ["O", "4i", 0.1862, 0, 0.2387], ["O", "4i", 0.315, 0, 0.7775], ["O", "4i", 0.4245, 0, 0.2172], ["O", "8j", 0.0579, 0.2398, 0.232], ["O", "8j", 0.1279, 0.2232, -0.0002], ["O", "8j", 0.1943, 0.2498, 0.7769]], "relaxed_in": "r²SCAN", "starting_structure": "a calculated one from the Materials Project", "slab": {"atoms": 70, "thickness_A": 14.1, "surface_cell": {"a": 7.84, "b": 9.72, "gamma": 66.2}}}, "ground_state": {"method": "r²SCAN", "program": "dft", "energy_above_hull_meV_per_atom": 12, "magnetic_order": "none"}, "notes_on_the_results": {"notes": ["Relaxing moves O atoms by up to 1.8 Å, so the values are of a face that has rearranged, and may no longer end as it was cut.", "Another cut of this face gives 1.11 J/m², as the mean of its two sides.", "Another cut of this face gives 1.05 J/m², as the mean of its two sides.", "The remaining notes are on the crystal's structure and ground state.", "The ground state's Fermi level lies about 0.5 eV above a gap of about 2.3 eV, with 1 electron between them for every 35 atoms. A functional without exact exchange, or a high symmetry, can spread out a carrier that the real crystal traps."]}, "run_times": {"this_property": ["The learned potential PET-OMat, first guess at the structure, which DFT may not use (35 atoms): 10 s on 4 vCPUs (AMD EPYC).", "The learned potential PET-OMat, screening and relaxations of candidate slabs, 5 runs: from 1.9 min (at most 112 atoms, 1 face) to 14 min (at most 112 atoms, 12 faces) on 16 vCPUs, summing to 27 min.", "r²SCAN relaxation in a fixed cell, 6 runs (70 atoms, cell with vacuum): from 2.8 min (20 k-points, 10 steps) to 7.6 min (25 k-points, 14 steps) on 16 vCPUs, summing to 26 min.", "r²SCAN relaxation in a fixed cell, 2 runs (70 atoms, 25 k-points, cell with vacuum): 6 s (6 steps) and 12 s (11 steps) on one H100 GPU.", "r²SCAN single point, 8 runs: from 61 s (35 atoms, 420 k-points) to 4.9 min (70 atoms, 49 k-points, cell with vacuum) on 16 vCPUs, summing to 23 min.", "r²SCAN single point, 4 runs: from 4 s (35 atoms, 441 k-points) to 8 s (70 atoms, 49 k-points, cell with vacuum) on one H100 GPU, summing to 24 s.", "Together these used 20 vCPU-hours and 43 s of an H100.", "These runs were for 8 cuts of its faces together."]}}